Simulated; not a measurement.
{"formula": "BaEu2CoO5", "space_group": "Immm", "property": "Bader charges", "method": {"name": "r²SCAN+U (U = 2.3 eV on Co), with Bader's analysis of the density", "program": "our DFT code", "known_error": "In our tests on over 100 crystals, our DFT code's and VASP's mean charges of an element differed by 0.01 e in the median, and by about 0.3 e at most, in perchlorates, where our DFT code's match a calculation with all the electrons."}, "notes": ["Sites are numbered by element in the order of the structure's list, and are given only where an element's atoms differ by 0.05 e or more.", "A Bader charge is not an oxidation state: in a salt it's usually smaller, and in an alloy it also counts how the atoms share the space.", "Our own script averages the atoms' charges, and gives any maximum of the density on a bond between two like atoms of a non-metal or metalloid to those atoms.", "Electrons between the atoms, as in an electride, count as an atom's unless the density has a maximum there.", "The remaining notes are on the crystal's structure and ground state.", "r²SCAN can make the volume of a compound of divalent Eu 5% too small. It also binds trivalent Eu too weakly, by about 0.6 eV for each Eu atom beyond its usual error, in our test against measurement.", "r²SCAN+U can choose the wrong magnetic order, or give one to a crystal that really has none."], "caution": "The crystal's structure or ground state is in some doubt; see the notes after the results.", "structure": {"cell": {"a": 3.778, "b": 5.888, "c": 11.607}, "sites": [["Ba", "2a", 0, 0, 0], ["Eu", "4j", 0.5, 0, 0.295], ["Co", "2c", 0.5, 0.5, 0], ["O", "2d", 0.5, 0, 0.5], ["O", "8l", 0, 0.2405, 0.3568]], "relaxed_in": "r²SCAN+U (U = 2.3 eV on Co)", "starting_structure": "a calculated one from the Materials Project"}, "values": {"mean_charges_e": {"Ba": 1.55, "Eu": 1.94, "Co": 1.39, "O": -1.37}, "charges_of_unlike_sites_e": {"O1": -1.3, "O2": -1.38}, "mean_basin_volumes_Å3": {"Ba": 23.4, "Eu": 15.3, "Co": 8.5, "O": 13.3}}, "ground_state": {"method": "r²SCAN+U", "program": "our DFT code", "energy_above_hull_meV_per_atom": 0, "magnetic_order": "ferromagnetic", "kind_of_order_is_decided_in_this_method": false}, "notes_on_the_results": {"notes": ["The remaining notes are on the crystal's structure and ground state.", "Its Eu has a moment of about 6 μB, which marks it as trivalent, or nearly so. The real trivalent ion has no moment in its ground state, since its orbital moment, which is left out here, cancels its spin. r²SCAN+U also puts its one empty majority-spin 4f level at or just above the Fermi level, which closes any real gap or makes it far too narrow.", "The magnetic order is undecided, since the lowest states are too close to rank with confidence.", "r²SCAN puts europium's filled 4f states too high, which often closes a gap, and then makes its magnetic order unreliable. In that functional the crystal's electrons nearly fill whole bands, so the real one may well be a semiconductor."]}, "run_times": {"this_property": ["Our DFT code, r²SCAN+U single point with Bader charges (9 atoms, 648 k-points, spin-polarised): 32 s on 16 vCPUs (Intel Xeon)."]}}